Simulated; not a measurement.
{"formula": "Sn3N4", "space_group": "Fd-3m", "property": "the elastic constants, and the bulk, shear and Young's moduli, in a hybrid", "method": {"name": "small strains in a hybrid, starting from the crystal as relaxed in r²SCAN0", "program": "dft", "run_in": "r²SCAN0", "as_run": ["The DFT code strained the relaxed crystal in r²SCAN0. Its stresses are corrected for a coarse k-mesh by runs of r²SCAN."], "in_general": "The crystal is strained slightly along each independent direction, in the hybrid that relaxed it and its own magnetic order. Each cell's atoms are relaxed on a coarse k-mesh, and r²SCAN's change of stress on a fine one corrects for that, except in a magnetic or correlated insulator, or where a strain nearly closes r²SCAN's gap. The moduli are Hill's means at 0 K. The DFT code relaxes the crystal and each strained cell's atoms, and gives the stresses. Our own scripts combine them and fit the constants."}, "notes": ["The DFT code strained the relaxed crystal in r²SCAN0. Its stresses are corrected for a coarse k-mesh by runs of r²SCAN."], "structure": {"origin_choice": 2, "cell": {"a": 8.953}, "sites": [["Sn", "8a", 0.125, 0.125, 0.125], ["Sn", "16d", 0.5, 0.5, 0.5], ["N", "32e", 0.2588, 0.2588, 0.2588]], "relaxed_in": "r²SCAN0", "starting_structure": "a calculated one from the Materials Project"}, "values": {"bulk_modulus_in_GPa": 214, "shear_modulus_in_GPa": 120, "Young's_modulus_in_GPa": 302}, "notes_on_the_results": {"notes": ["Elastic constants in GPa (atoms relaxed under strains of about 1%): C₁₁ = 320, C₁₂ = 160, C₄₄ = 157.", "A polycrystal, by Hill's mean: bulk modulus 214 GPa, shear modulus 120 GPa, Young's modulus 302 GPa, Poisson's ratio 0.26.", "Held at r²SCAN0's lattice and not its own, and with its atoms relaxed, r²SCAN gives a bulk modulus of 214 GPa and a shear modulus of 110 GPa."]}, "run_times": {"this_calculation": ["r²SCAN relaxation in a fixed cell for the elastic constants (14 atoms, 5×5×5 k-mesh, 2 steps): 4 s on 4 vCPUs (AMD EPYC).", "r²SCAN relaxation in a fixed cell for the elastic constants, 2 runs (14 atoms, 5×5×5 k-mesh): 7 s (3 steps) and 10 s (4 steps) on 16 vCPUs (AMD EPYC).", "r²SCAN0 relaxation in a fixed cell for the elastic constants, 2 runs (14 atoms, 3×3×3 k-mesh, 3 steps): 15 to 22 s each on 16 vCPUs (Intel Xeon).", "r²SCAN single point for the elastic constants, 4 runs (14 atoms): from 4 s (3×3×3 k-mesh) to 8 s (5×5×5 k-mesh) on 4 vCPUs (AMD EPYC), summing to 23 s.", "Together these used 16 vCPU-minutes."]}}